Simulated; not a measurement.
{"formula": "Ni4InSi", "space_group": "Pmc2_1", "property": "relaxed structure and formation energy", "method": {"name": "r²SCAN", "program": "dft", "known_error": "On alloys and other crystals with few anions or none in our tests, it missed measured formation enthalpies by 0.05 eV per atom and volumes by 1.5% on average. Its competing phases and elements may have used any of our builds. Put on one zero, their energies agreed within 0.13 meV per atom in nine of ten, but about one magnetic run in fifty ended in another state."}, "notes": ["The hull is built from a list of measured and predicted phases of these elements, in the same method. Most of those were relaxed by a learned potential and then loosely by DFT, which in a few left the potential's cell as it was.", "In our tests the cohesive energies of 22 transition metals missed by 0.4 eV per atom on average, and a compound carries its elements' errors in proportion.", "The states at the Fermi level are averaged over about 0.1 eV.", "A label such as Ni1 counts that element's sites, in the structure's order.", "Our list of phases has no other structure of this formula, so none was compared."], "values": {"formation_energy_eV_per_atom": -0.258, "energy_above_hull_meV_per_atom": 108, "cohesive_energy_eV_per_atom": 4.54, "band_gap_eV": 0.0, "states_at_fermi_level_per_eV_per_atom": 0.32, "unenhanced_sommerfeld_coefficient_mJ_per_K2_per_mol_of_atoms": 0.76, "density_g_per_cm3": 8.57, "volume_Å3_per_atom": 12.19, "magnetic_order": "none", "dimensions_of_bonding": 3, "is_polar": true, "nearest_neighbours_Å": {"Ni–Si": 2.26, "Ni–In": 2.53}, "neighbours": {"Ni1": "4 Si (2 at 2.38 and 2 at 2.69 Å), 8 Ni at 2.46 to 2.67 Å and 1 In at 2.60 Å", "Ni2": "2 Si at 2.29 Å, 6 Ni at 2.46 to 2.67 Å and 3 In (1 at 2.53, 1 at 2.68 and 1 at 2.69 Å)", "Ni3": "3 Si (1 at 2.26, 1 at 2.30 and 1 at 2.78 Å), 7 Ni (2 at 2.57, 4 at 2.67 and 1 at 2.95 Å) and 2 In at 2.59 Å", "Ni4": "1 Si at 2.37 Å, 5 Ni (2 at 2.54, 2 at 2.65 and 1 at 2.95 Å) and 4 In (2 at 2.54 and 2 at 2.58 Å)", "In": "10 Ni at 2.53 to 2.69 Å", "Si": "10 Ni (7 at 2.26 to 2.38 and 3 at 2.69 to 2.78 Å)"}, "shortest_distances_of_other_pairs_Å": {"In–Si": 3.2, "In–In": 3.27, "Si–Si": 3.3}, "lowest_mixture_of_other_formulas": [{"formula": "Ni3Si", "space_group": "Pm-3m", "share_of_atoms": 0.667, "formation_energy_eV_per_atom": -0.437, "structure_is_from": "the Materials Project"}, {"formula": "NiIn", "space_group": "P6/mmm", "share_of_atoms": 0.333, "formation_energy_eV_per_atom": -0.222, "structure_is_from": "the Materials Project"}], "energy_above_that_mixture_meV_per_atom": 108}, "structure": {"cell": {"a": 3.826, "b": 7.533, "c": 5.075}, "sites": [["Ni", "2a", 0, 0.0333, 0], ["Ni", "2a", 0, 0.2812, 0.3659], ["Ni", "2b", 0.5, 0.1588, 0.6833], ["Ni", "2b", 0.5, 0.4499, 0.1526], ["In", "2a", 0, 0.3626, 0.849], ["Si", "2b", 0.5, 0.1401, 0.2308]], "relaxed_in": "r²SCAN", "before_relaxation": {"source": "a guess, made by putting other elements into a structure that a learned potential had relaxed, and scaling its cell", "space_group": "Pmc2_1", "cell": {"a": 3.822, "b": 7.378, "c": 5.054}, "sites": [["Ni", "2a", 0, 0.0324, 0], ["Ni", "2a", 0, 0.311, 0.3823], ["Ni", "2b", 0.5, 0.1805, 0.7151], ["Ni", "2b", 0.5, 0.4729, 0.1106], ["In", "2a", 0, 0.3604, 0.8559], ["Si", "2b", 0.5, 0.1465, 0.241]]}}, "notes_on_the_results": {"notes": ["DFT reaches this structure both by itself and after a learned potential has taken the relaxation's first steps. No distortion of lower symmetry was looked for, except any that an order of spins or orbitals brings, so the crystal may be unstable against one.", "The formation energy is relative to ferromagnetic fcc Ni, tetragonal In and diamond Si.", "No lower state came from starting with parallel spins."]}, "run_times": {"relaxation_and_ground_state": ["The learned potential PET-OMat, first guess at the structure, which DFT may not use (12 atoms): 9 s on 4 vCPUs (Intel Xeon).", "r²SCAN single point, 6 runs (12 atoms): from 15 s (240 k-points, light settings) to 41 s (600 k-points) on 4 vCPUs (AMD EPYC), summing to 2.6 min.", "r²SCAN relaxation (12 atoms, 240 k-points, 5 steps): 17 s on 16 vCPUs (AMD EPYC).", "r²SCAN relaxation (12 atoms, 108 k-points, 5 steps): 22 s on 4 vCPUs (AMD EPYC).", "r²SCAN single point with band energies (12 atoms, 320 k-points, bands at 250 k-points): 17 s on 16 vCPUs (AMD EPYC).", "Together these used 22 vCPU-minutes."]}}